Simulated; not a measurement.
{"reaction": "[ScH3]2 → 2 ScH3", "what": "Splitting the dimer of scandium trihydride, in the gas", "about": "Each species is calculated as one uncharged molecule in vacuum, in its lowest form found, whatever its form in a real solid, liquid or vapour. Molecules are chosen to fill series, and some have never been made.", "series": ["Splitting the dimer of MH3, in the gas", "Splitting the dimer of ScZ3, in the gas"], "method": {"program": "The DFT code, in Gaussian basis sets, with all electrons and scalar relativity (X2C).", "structures": "Shapes, conformers and spins were searched with the learned potential OrbMol-v2. The lowest few of each spin were then relaxed in PBE0-D3(BJ), which also gave the harmonic vibrations. That used x2c-TZVPPall on C and H, and the energies' basis on other atoms.", "energies": "Single points on those structures, each with a search for lower electronic states, in x2c-TZVPPall (quadruple zeta from K on) with added diffuse functions, and with no counterpoise correction. Open shells are unrestricted, and so is a singlet where that lowers it. Each species has the spin that is lowest in ωB97M-V, which is the main method. ωB97M(2) is a double hybrid.", "CCSD(T)": "On restricted Hartree–Fock orbitals, in x2c-TZVPPall, plus MP2's change on going to x2c-QZVPPall with added diffuse functions. Hf to Hg instead have cc-pwCVTZ-PP and cc-pwCVQZ-PP, with core potentials. The valence is correlated, with any shells just under it, and the rest is frozen. It isn't extrapolated to a complete basis.", "thermal_terms": "An ideal gas at 1 bar, of rigid rotors with PBE0-D3(BJ)'s unscaled harmonic vibrations. The entropy of modes under about 100 cm⁻¹ is damped by Grimme's formula. Only one conformer counts, so entropies and free energies of floppy molecules are rough. All the methods share these terms, and the spin–orbit shift.", "charges_and_bond_orders": "Intrinsic charges and spin populations come from the DFT code's own form of intrinsic atomic orbitals, and bond orders are Wiberg–Mayer indices in similar orbitals.", "spin_orbit_coupling": "Only degenerate radicals' first-order lowering is counted, from their PBE0 orbitals, or for a free atom from the DFT code's built-in PBE atom."}, "check_against_measurements": "This reaction counts as unchecked, as the check had too few cases like it. On 20 measured enthalpies of splitting dimers (halides of Li, Na, K, Al, Ga, In, Sn and Fe, and Al2Me6), ωB97M-V is off by a mean of 5 kJ/mol (3.1%), and passes the marks that were set beforehand.", "check_of_the_search": "Of 139 random reactions that were searched again, with 2.5 times the effort and other random starts, 0 of 263 species and 2 of 32 saddles came out over 4 kJ/mol lower. The largest fall in a barrier was 41 kJ/mol (13%). The reaction enthalpies moved by a mean of 0.1 kJ/mol (0.04%). That leaves out 1 whose repeat hadn't ended.", "doubts": ["Some of these results are doubtful; see the notes after them."], "products_less_reactants": {"enthalpy_at_298_K_kJ_per_mol": {"ωB97M-V": 236.7, "PBE0-D3(BJ)": 270.3, "r²SCAN-D4": 283.4, "ωB97M(2)": 257.3, "CCSD(T)": 264.6}, "agreement": "The 5 values agree on its sign. They span 47 kJ/mol, or 20% of ωB97M-V's.", "its_parts_kJ_per_mol": {"ωB97M-V electronic energy": 253.5, "spin–orbit shift": 0.0, "PBE0-D3(BJ) zero-point energy": -26.6, "heating to 298 K": 9.8}, "PBE0-D3(BJ)_entropy_at_298_K_J_per_mol_K": 184, "ωB97M-V_Gibbs_energy_at_1_bar_kJ_per_mol": {"298 K": 182, "500 K": 145, "700 K": 108}, "D3(BJ)_dispersion's_part_of_PBE0's_value_kJ_per_mol": 7.6}, "ceilings_on_the_rate": {"method": "A rough ceiling, as no path was searched: the equilibrium constant, times the rate at which the two products would rejoin if every collision of hard spheres 5 Å across did so, and at most kT/h. A barrier to rejoining, a change of spin or the need to line up makes the real rate lower, perhaps by powers of ten. It's the forward rate alone, in the high-pressure limit, so a small molecule at a reactor's pressure can be far slower, and a surface far faster. The rates aren't checked against measurements, and an error of 10 kJ/mol changes one 8-fold at 300 °C. The methods share their entropies, whose error can be tenfold too, and isn't in the spread.", "200 °C": {"log10_of_the_rate_per_s": {"ωB97M-V": -6.9, "PBE0-D3(BJ)": -10.6, "r²SCAN-D4": -12.1, "ωB97M(2)": -9.2, "CCSD(T)": -10.0}, "spread_across_methods_in_powers_of_ten": 5.1, "in_ωB97M-V": {"set_by": "the products' parting", "ΔH_kJ_per_mol": 238, "log10_of_the_prefactor_of_exp(−ΔH/RT)_per_s": 19.4}}, "300 °C": {"log10_of_the_rate_per_s": {"ωB97M-V": -2.4, "PBE0-D3(BJ)": -5.5, "r²SCAN-D4": -6.6, "ωB97M(2)": -4.3, "CCSD(T)": -4.9}, "spread_across_methods_in_powers_of_ten": 4.2, "in_ωB97M-V": {"set_by": "the products' parting", "ΔH_kJ_per_mol": 238, "log10_of_the_prefactor_of_exp(−ΔH/RT)_per_s": 19.3}}, "400 °C": {"log10_of_the_rate_per_s": {"ωB97M-V": 0.8, "PBE0-D3(BJ)": -1.8, "r²SCAN-D4": -2.8, "ωB97M(2)": -0.8, "CCSD(T)": -1.4}, "spread_across_methods_in_powers_of_ten": 3.6, "in_ωB97M-V": {"set_by": "the products' parting", "ΔH_kJ_per_mol": 238, "log10_of_the_prefactor_of_exp(−ΔH/RT)_per_s": 19.2}}}, "species": [{"species": "[ScH3]2", "name": "scandium trihydride dimer", "formula": "H6Sc2", "spin": "singlet", "starts_relaxed": {"by the learned potential": 56, "by DFT, until clearly higher": 5}, "in_PBE0-D3(BJ)": {"bonds_to_the_centre": [{"ligand": "H", "count": 4, "binds": "bridging", "distances_Å": {"Sc–H": [1.966, 1.966]}, "sum_of_those_bonds'_orders": 0.85, "ligand's_intrinsic_charge_e": -0.34}, {"ligand": "H", "count": 2, "distances_Å": {"Sc–H": 1.832}, "bond_order": 0.76, "relaxed_force_constant_N_per_m": 136, "ligand's_intrinsic_charge_e": -0.4}], "angles_degrees": {"H–Sc–H": [66, 101, 129]}, "distance_between_the_centres_Å": 2.491, "bond_order_between_the_centres": 0.47, "centre's_charge_e": {"intrinsic": 1.07, "Bader": 1.81}, "dipole_moment_D": 0.0, "highest_filled_level_eV": -7.28, "orbital_gap_eV": 5.11, "zero_point_energy_kJ_per_mol": 99.1, "entropy_at_298_K_J_per_mol_K": 275, "strongest_harmonic_infrared_bands_[cm⁻¹,km/mol]": [[381, 447], [765, 122], [1227, 1299], [1282, 1255], [1525, 1460]], "atoms_Å": "Sc 0.000 0.000 0.000; H -0.284 -1.552 -1.173; H 1.462 -0.298 -1.281; H -0.136 -0.182 -4.316; Sc -0.079 -0.104 -2.487; H 0.205 1.448 -1.314; H 0.058 0.078 1.829; H -1.540 0.195 -1.207"}}, {"species": "ScH3", "name": "scandium trihydride", "formula": "H3Sc", "spin": "singlet", "starts_relaxed": {"by the learned potential": 16, "by DFT, until clearly higher": 3}, "in_PBE0-D3(BJ)": {"bonds_to_the_centre": [{"ligand": "H", "count": 3, "distances_Å": {"Sc–H": 1.817}, "bond_order": 0.81, "relaxed_force_constant_N_per_m": 141, "ligand's_intrinsic_charge_e": -0.44}], "angles_degrees": {"H–Sc–H": [120]}, "centre's_charge_e": {"intrinsic": 1.31, "Bader": 1.91}, "dipole_moment_D": 0.04, "highest_filled_level_eV": -7.53, "orbital_gap_eV": 5.16, "zero_point_energy_kJ_per_mol": 36.2, "entropy_at_298_K_J_per_mol_K": 229, "strongest_harmonic_infrared_bands_[cm⁻¹,km/mol]": [[131, 837], [605, 213], [1545, 1630]], "atoms_Å": "Sc 0.000 0.000 0.000; H 1.784 -0.206 0.274; H -0.841 -0.983 -1.277; H -0.944 1.177 1.013"}}], "notes_on_the_results": {"doubts": ["ωB97M-V's reaction energy is 28 kJ/mol below CCSD(T)'s 281 (both electronic), so the main value is unsure."], "remarks": ["The dimer is bridged by 4 H."]}, "run_times": ["search over shapes, conformers and spins, with the learned potential OrbMol-v2, 2 runs (4 to 8 atoms): 15 to 62 s each on 4 vCPUs (AMD EPYC).", "PBE0-D3(BJ) relaxations and vibrations, in the DFT code, 2 runs (4 to 8 atoms): 59 to 218 s each on 4 vCPUs (AMD EPYC).", "single points in four functionals, with PBE0's charges and bond orders, in the DFT code, 2 runs (4 to 8 atoms): 46 to 69 s each on 4 vCPUs (AMD EPYC).", "CCSD(T) in a triple-zeta basis, and MP2 in a quadruple-zeta one, in the DFT code (8 atoms): 26 s on 8 vCPUs (AMD EPYC).", "CCSD(T) in a triple-zeta basis, and MP2 in a quadruple-zeta one, in the DFT code (4 atoms): 9 s on 4 vCPUs (AMD EPYC)."]}